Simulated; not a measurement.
{"material": "P6₄22 TaSi₂(10-10) on Pm-3m HoTl(110)", "family": "joints between two conductors", "design": {"substrate": "HoTl", "film": "TaSi2", "fit": 1}, "method": "One abrupt interface between two stoichiometric slabs in vacuum, at 0 K, with the film strained to the substrate. Each crystal was relaxed beforehand in r²SCAN+rVV10 in VASP. The learned potential PET-MAD ranked its faces and endings, and with D3 chose the arrangement, and but for a ferromagnet set the film's thinning and inner displacements and each slab's far face, which DFT holds as they are. r²SCAN+rVV10 in our DFT code (PAW, 480 eV, dipole correction) relaxed up to 6 Å on each side of the interface, and the same atoms of each slab alone, for up to three pairs of endings. The values are those of the pair with the highest work of separation less what its two cuts cost in the potential.", "check_against_measurements": {"summary": "The works were compared with published values for 30 pairs. The 6 pairs of solid elements, whose values rest on estimated surface energies, were 0.27 J/m² off (root mean square), but the 24 of a metal on a carbide, nitride or boride, mostly measured as liquid drops and then raised by 28% (the median by which the solid metals' calculated surface energies exceed their liquids' measured surface tensions), were 1.3 J/m² too high on average, and their differences hardly beat predicting none (1.15 against 1.26 J/m²). The work functions of 41 faces, nearly all of elements, were 0.31 eV off, and 0.11 eV too low on average. Works between other compounds, and the distance, are unchecked. About a fifth of the library was added after this comparison: most of its magnets, ordered alloys and semimetals, every crystal of over 24 atoms, and those with Pr, Nd or a noble gas.", "properties": {"work of separation": {"bar": "missed, with an error in a change of 1.18 J/m², against a bar of 0.45 and 1.44 for predicting no change", "least_change_taken_as_resolved": "1.45 J/m²"}, "contact potential": {"bar": "missed, with an error in a change of 0.41 eV, against a bar of 0.30 and 0.82 for predicting no change", "least_change_taken_as_resolved": "0.45 eV"}}}, "known_limit": "Where our DFT code holds a lanthanide's 4f shell in the core, it uses pslibrary's PAW files with an added f projector. That projector was set by agreement with VASP, so a repeat in VASP isn't wholly independent. Where a line on other endings gives only their values, their warnings weren't printed. Such an ending may have a field, charge in its bands, next to no gap or rearranged atoms, as about half of those in a test of junctions did.", "warnings": ["The 4f electrons of Ho are held in the core, as for a trivalent atom.", "Nothing tests whether the two crystals would react, or whether this interface could be grown. Other faces, endings or oxygen contents can give very different values."], "substrate": {"formula": "HoTl", "space_group": "Pm-3m", "lattice_lengths_A": [3.731, 3.731, 3.731], "face": "(110)", "cells_in_the_ending": 1, "outer_planes_before_relaxing": "HoTl, HoTl at 2.6 Å", "bare_work_function_eV": 3.86}, "film": {"formula": "TaSi2", "space_group": "P6_422", "lattice_lengths_A": [4.767, 4.767, 6.553], "face": "(10-10)", "cells_in_the_ending": 1, "outer_planes_before_relaxing": "Si₂, Si at 0.7 Å, Ta₂ at 1.4 Å, Si at 2.2 Å", "bare_work_function_eV": 4.62}, "fit": "2 cells of TaSi₂(10-10) on 3 of HoTl(110), with [0001] along [1-11], in 59.1 Å² and 84 atoms; the film is strained by −1.4% and −4.2% in the plane and +1.2% along its normal", "values": {"work_of_separation_J_per_m2": 2.81, "shortest_distance_across_A": 2.75, "contact_potential_eV": 0.76}, "standard_errors": {}, "definitions": {"work_of_separation_J_per_m2": "The energy to part the interface into two relaxed slabs, with the film still strained.", "shortest_distance_across_A": "The shortest distance between an atom of the substrate and one of the film.", "contact_potential_eV": "The film's work function less the substrate's, on the bare faces that join."}, "search": ["the learned potential PET-MAD, with D3's dispersion, relaxed 32 placings of 2 pairs of endings, and has a work of separation of 2.87 J/m² for this one", "HoTl ends, before relaxing and in one cell of its face, in HoTl, HoTl at 2.6 Å", "TaSi₂ ends, before relaxing and in one cell of its face, in Si₂, Si at 0.7 Å, Ta₂ at 1.4 Å, Si at 2.2 Å", "the potential has no spin, and was given Y in place of Ho"], "other_endings": ["in the same DFT with TaSi₂ ending in Ta, Si₂ at 0.7 Å, Si at 1.3 Å, Ta₂ at 2.1 Å, which ranks 0.26 J/m² behind: contact potential −0.05 eV and work of separation 2.55 J/m²"], "bonding": "shortest distance across 2.75 Å (Si–Tl, the film's atom first); contacts within 1.17 times their covalent radii and 0.7 Å of both atoms' shortest: Si–Tl 6.8 per nm² at 2.75–2.91 Å, Si–Ho 20.3 per nm² at 2.77–3.19 Å, Ta–Ho 3.4 per nm² at 3.31 Å", "structure": {"cell_A": [[3.731, 5.276, 0.0], [-7.462, 5.276, 0.0], [0.0, 0.0, 38.4]], "symbols": "Ho Tl Ho Tl Ho Tl Ho Tl Ho Tl Ho Tl Ho Tl Ho Tl Ho Tl Ho Tl Ho Tl Ho Tl Ho Tl Ho Tl Ho Tl Ta Si Si Si Ta Ta Si Si Si Ta Si Si Si Ta Ta Si Si Si Ta Si Si Si Ta Ta Si Si Si Ta Si Si Si Ta Ta Si Si Si Ta Si Si Si Ta Ta Si Si Si Ta Si Si Si Ta Ta Si Si Si", "substrate_atoms": 30, "positions_from_the_learned_potential_A": [[-3.74, 5.28, 7.05], [-1.87, 7.92, 6.94], [-3.73, 7.92, 9.74], [-1.87, 5.28, 9.74], [-3.73, 5.28, 12.41], [-1.87, 7.91, 12.41], [-3.73, 7.92, 15.03], [-1.93, 5.29, 15.22], [-3.77, 5.32, 18.55], [-1.89, 7.96, 17.62], [-0.01, 0.01, 7.05], [1.86, 2.64, 6.94], [-0.0, 2.64, 9.74], [-5.6, 5.28, 9.74], [0.0, 0.0, 12.41], [1.87, 2.64, 12.41], [-0.02, 2.65, 15.03], [-5.56, 5.26, 15.21], [-0.01, 0.2, 18.13], [-5.52, 7.96, 17.53], [-0.01, 5.28, 7.05], [-1.87, 2.64, 6.94], [-3.73, 2.64, 9.74], [1.86, 5.28, 9.74], [0.0, 5.28, 12.41], [-1.87, 2.64, 12.41], [-0.04, 7.9, 15.03], [1.87, 5.29, 15.22], [-0.07, 5.14, 18.13], [-2.02, 2.66, 17.54], [-5.63, 6.62, 31.46], [2.21, 3.77, 31.14], [-2.28, 9.47, 31.13], [-0.04, 2.66, 30.38], [-3.46, 7.74, 29.62], [3.38, 5.5, 29.61], [-5.63, 6.62, 28.83], [-5.97, 4.23, 28.22], [2.16, 3.74, 28.22], [-3.77, 5.3, 27.53], [-3.5, 7.75, 26.91], [3.42, 5.49, 26.9], [-5.64, 6.62, 26.25], [2.15, 3.78, 25.48], [-2.23, 9.46, 25.48], [-3.77, 5.3, 24.72], [3.35, 5.54, 24.08], [-3.43, 7.69, 24.07], [-5.63, 6.62, 23.41], [2.06, 3.8, 22.78], [-5.87, 4.15, 22.78], [-0.04, 2.66, 22.07], [-3.53, 7.75, 21.37], [3.42, 5.47, 21.41], [-5.69, 6.67, 20.47], [-5.79, 4.15, 20.06], [1.94, 3.83, 19.99], [-1.9, 3.99, 31.46], [-1.52, 6.41, 31.14], [1.45, 6.83, 31.13], [-3.77, 5.3, 30.38], [0.27, 5.1, 29.62], [-0.35, 8.14, 29.61], [-1.9, 3.98, 28.83], [-2.24, 1.59, 28.22], [-1.57, 6.37, 28.22], [-0.04, 2.66, 27.53], [0.23, 5.11, 26.91], [-0.31, 8.13, 26.9], [-1.9, 3.98, 26.25], [-1.58, 6.42, 25.48], [1.5, 6.82, 25.48], [-0.04, 2.66, 24.71], [-4.11, 2.91, 24.07], [0.3, 5.06, 24.07], [-1.91, 3.99, 23.41], [-1.66, 6.45, 22.77], [-2.13, 1.53, 22.78], [-3.77, 5.3, 22.01], [0.23, 5.13, 21.4], [-4.01, 2.86, 21.38], [-1.85, 3.93, 20.46], [-2.01, 1.49, 19.99], [-1.73, 6.47, 20.06]], "relaxed_positions_A": [[-3.74, 5.28, 7.05], [-1.87, 7.92, 6.94], [-3.73, 7.92, 9.74], [-1.87, 5.28, 9.74], [-3.73, 5.28, 12.41], [-1.87, 7.91, 12.41], [-3.76, 7.89, 15.06], [-1.87, 5.33, 15.12], [-3.76, 5.3, 18.44], [-1.88, 7.94, 17.51], [-0.01, 0.01, 7.05], [1.86, 2.64, 6.94], [-0.0, 2.64, 9.74], [-5.6, 5.28, 9.74], [0.0, 0.0, 12.41], [1.87, 2.64, 12.41], [-0.01, 2.65, 15.01], [-5.62, 5.24, 15.13], [-0.02, 0.06, 18.09], [-5.6, 7.9, 17.49], [-0.01, 5.28, 7.05], [-1.87, 2.64, 6.94], [-3.73, 2.64, 9.74], [1.86, 5.28, 9.74], [0.0, 5.28, 12.41], [-1.87, 2.64, 12.41], [-0.0, 7.96, 15.06], [1.85, 5.29, 15.17], [-0.03, 5.26, 18.09], [-1.9, 2.7, 17.49], [-5.62, 6.62, 31.49], [2.22, 3.77, 31.17], [-2.27, 9.47, 31.17], [-0.03, 2.66, 30.41], [-3.45, 7.74, 29.65], [3.39, 5.5, 29.65], [-5.62, 6.62, 28.86], [-5.96, 4.22, 28.26], [2.17, 3.73, 28.26], [-3.76, 5.3, 27.56], [-3.49, 7.75, 26.94], [3.43, 5.49, 26.94], [-5.63, 6.62, 26.28], [2.16, 3.78, 25.51], [-2.22, 9.46, 25.52], [-3.76, 5.3, 24.73], [3.36, 5.53, 24.07], [-3.41, 7.71, 24.06], [-5.62, 6.62, 23.42], [2.05, 3.79, 22.76], [-5.85, 4.16, 22.74], [-0.03, 2.66, 22.04], [-3.54, 7.77, 21.33], [3.46, 5.45, 21.39], [-5.68, 6.65, 20.36], [-5.75, 4.16, 19.99], [1.88, 3.87, 19.94], [-1.89, 3.98, 31.49], [-1.51, 6.41, 31.17], [1.46, 6.83, 31.17], [-3.76, 5.3, 30.41], [0.28, 5.1, 29.65], [-0.34, 8.14, 29.65], [-1.89, 3.98, 28.86], [-2.23, 1.59, 28.26], [-1.56, 6.37, 28.26], [-0.03, 2.66, 27.56], [0.24, 5.11, 26.94], [-0.3, 8.13, 26.94], [-1.89, 3.98, 26.28], [-1.57, 6.42, 25.51], [1.51, 6.82, 25.52], [-0.03, 2.66, 24.73], [-4.11, 2.9, 24.06], [0.31, 5.07, 24.07], [-1.9, 3.99, 23.42], [-1.67, 6.44, 22.74], [-2.11, 1.53, 22.76], [-3.76, 5.3, 22.03], [0.22, 5.15, 21.39], [-3.98, 2.84, 21.33], [-1.83, 3.95, 20.36], [-1.94, 1.45, 19.94], [-1.77, 6.44, 19.99]], "largest_force_eV_per_A": 0.06}, "run_times": ["structure search with the learned potential PET-MAD and D3 (84 atoms): 135 s on 16 vCPUs (AMD EPYC).", "r²SCAN+rVV10 relaxation of a slab in our DFT code, 5 runs (30 to 84 atoms): 32 to 205 s each on 16 vCPUs (AMD EPYC).", "r²SCAN+rVV10 single point of a slab in our DFT code, 5 runs (30 to 84 atoms): 40 to 364 s each on 16 vCPUs (AMD EPYC, Intel Xeon)."]}